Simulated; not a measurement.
{"formula": "Pd2Cu3Ag", "space_group": "P4/mmm", "property": "Bader charges", "method": {"name": "r²SCAN, with Bader's analysis of the density", "program": "our DFT code", "known_error": "In our tests on over 100 crystals, our DFT code's and VASP's mean charges of an element differed by 0.01 e in the median, and by about 0.3 e at most, in perchlorates, where our DFT code's match a calculation with all the electrons."}, "notes": ["A Bader charge is not an oxidation state: in a salt it's usually smaller, and in an alloy it also counts how the atoms share the space.", "Our own script averages the atoms' charges, and gives any maximum of the density on a bond between two like atoms of a non-metal or metalloid to those atoms.", "Electrons between the atoms, as in an electride, count as an atom's unless the density has a maximum there."], "caution": "The crystal's structure or ground state is in some doubt; see the notes after the results.", "structure": {"cell": {"a": 3.021, "c": 8.922}, "sites": [["Pd", "2g", 0, 0, 0.164], ["Cu", "1c", 0.5, 0.5, 0], ["Cu", "2h", 0.5, 0.5, 0.3239], ["Ag", "1b", 0, 0, 0.5]], "relaxed_in": "r²SCAN", "starting_structure": "a calculated one from the Alexandria database"}, "values": {"mean_charges_e": {"Pd": -0.28, "Cu": 0.21, "Ag": -0.06}, "mean_basin_volumes_Å3": {"Pd": 15.8, "Cu": 11.3, "Ag": 16.0}}, "ground_state": {"method": "r²SCAN", "program": "our DFT code", "energy_above_hull_meV_per_atom": 34, "magnetic_order": "none"}, "notes_on_the_results": {"notes": ["The remaining notes are on the crystal's structure and ground state.", "The crystal's relaxation moved far from the starting structure."]}, "run_times": {"this_property": ["Our DFT code, r²SCAN single point with Bader charges (6 atoms, 1,024 k-points): 19 s on 4 vCPUs (AMD EPYC)."]}}